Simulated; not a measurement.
{"formula": "SrPtGeO6", "space_group": "P-31c", "property": "relaxed structure and formation energy", "method": {"name": "r²SCAN", "program": "our DFT code", "known_error": "On oxides and halides in our tests, it missed measured formation enthalpies by 0.07 eV per atom and volumes by 1% on average. Its competing phases and elements may have used one too. Put on one zero, their energies agreed within 0.13 meV per atom in nine of ten, but about one magnetic run in fifty ended in another state."}, "notes": ["A learned potential took the relaxation's first steps, and DFT finished it. No distortion of lower symmetry was looked for, except any that an order of spins or orbitals brings, so the crystal may be unstable against one.", "The values with spin–orbit coupling rest on a further run, with no atom moved and the spins started along c. All the others leave it out. In our tests on six compounds, our DFT code and VASP differed by 0.01 eV per atom on average in the coupling's effect on the formation energy.", "The hull is built from a list of measured and predicted phases of these elements, in the same method. Most of those were relaxed by a learned potential and then loosely by DFT, which in a few left the potential's cell as it was.", "In our tests the cohesive energies of 22 transition metals missed by 0.4 eV per atom on average, and a compound carries its elements' errors in proportion.", "The formation energy is relative to fcc Sr (ferromagnetic in r²SCAN, unlike the real metal; the moments lower that metal by about 8 meV per Sr atom), fcc Pt, diamond Ge and O₂ molecules.", "Our list of phases has no other structure of this formula, so none was compared.", "With spin–orbit coupling a gap in r²SCAN is usually too narrow, so it needn't be nearer the real one than the gap without.", "The magnetic orders were compared without spin–orbit coupling, which is strong on Pt, and can change which is lowest.", "r²SCAN can choose the wrong magnetic order, or give one to a crystal that really has none."], "caution": "Some of these results are doubtful; see the notes after them.", "values": {"formation_energy_eV_per_atom": -1.523, "energy_above_hull_meV_per_atom": 89, "cohesive_energy_eV_per_atom": 4.68, "band_gap_eV": 0.2, "gap_is_direct": false, "least_direct_gap_eV": 0.23, "density_g_per_cm3": 6.15, "volume_Å3_per_atom": 13.54, "magnetic_order": "antiferromagnetic", "kind_of_order_is_decided_in_this_method": true, "net_moment_μB_per_formula_unit": 0.0, "formation_energy_with_spin_orbit_eV_per_atom": -1.537, "band_gap_with_spin_orbit_eV": 0.0, "dimensions_of_bonding": 3, "is_polar": false, "nearest_neighbours_Å": {"Ge–O": 1.89, "Pt–O": 1.95, "Sr–O": 2.52}, "neighbours": {"Sr": "6 O at 2.52 Å [SrO₆ octahedron, angles 81 to 99°]", "Pt": "6 O at 1.95 Å [PtO₆ octahedron, angles 79 to 95°]", "Ge": "6 O at 1.89 Å [GeO₆ octahedron, angles 82 to 95°]", "O": "1 Ge at 1.89 Å, 1 Pt at 1.95 Å (Ge–O–Pt 100°) and 1 Sr at 2.52 Å"}, "shortest_distances_of_other_pairs_Å": {"Pt–Ge": 2.94}, "lowest_mixture_of_other_formulas": [{"formula": "Sr2Pt7O18", "space_group": "P-1", "share_of_atoms": 0.429, "formation_energy_eV_per_atom": -1.017, "structure_is_by_analogy": true}, {"formula": "SrGeO3", "space_group": "P-1", "share_of_atoms": 0.344, "formation_energy_eV_per_atom": -2.521, "structure_is_from": "the Materials Project"}, {"formula": "SrGe4O9", "space_group": "P321", "share_of_atoms": 0.148, "formation_energy_eV_per_atom": -2.076, "structure_is_from": "the Materials Project"}, {"formula": "O2", "space_group": "C2/m", "share_of_atoms": 0.079, "formation_energy_eV_per_atom": -0.028, "structure_is_from": "the Materials Project"}], "energy_above_that_mixture_meV_per_atom": 89}, "structure": {"cell": {"a": 5.089, "c": 10.868}, "sites": [["Sr", "2b", 0, 0, 0], ["Pt", "2c", "1/3", "2/3", 0.25], ["Ge", "2d", "2/3", "1/3", 0.25], ["O", "12i", 0.0082, 0.3753, 0.6532]], "relaxed_in": "r²SCAN", "before_relaxation": {"source": "a calculated one from the Alexandria database", "space_group": "P-31c", "cell": {"a": 5.17, "c": 10.936}, "sites": [["Sr", "2b", 0, 0, 0], ["Pt", "2c", "1/3", "2/3", 0.25], ["Ge", "2d", "2/3", "1/3", 0.25], ["O", "12i", 0.0084, 0.3746, 0.6525]]}}, "notes_on_the_results": {"notes": ["Through its 6 O, Sr shares corners with 6 Pt and 6 Ge. Through its 6 O, Pt shares edges with 3 Ge, and corners with 6 Sr. Through its 6 O, Ge shares edges with 3 Pt, and corners with 6 Sr.", "The band gap is indirect, from a point near k = (0.67, −0.33, 0.1) to a point near k = (0.18, 0.06, 0). The least direct gap lies at a point near k = (0.34, 0.32, 0.07). Here k is in the reciprocal axes of the conventional cell.", "With spin–orbit coupling it has no gap, as the valence and conduction bands overlap by at least 0.09 eV.", "Without a U, the gap in r²SCAN of a compound with moments on an open d shell can be several times too narrow.", "By the formula's charges, its Pt has four 5d electrons, and in an octahedron spin–orbit coupling usually leaves such an ion with no moment (J = 0). So the real crystal may well have no moments on Pt, and no order of them. In our tests K₂OsBr₆ and Ba₂YIrO₆ kept their moments even with the coupling, though both are really non-magnetic (Warzanowski et al., doi:10.1103/PhysRevB.108.125120, 2023; and Hammerath et al., arXiv:1707.06027, 2017)."]}, "run_times": {"relaxation_and_ground_state": ["The learned potential PET-MAD, first guess at the structure, which DFT may not use (18 atoms): 10 s on 4 vCPUs (Intel Xeon).", "Our DFT code, r²SCAN single point, 5 runs (18 atoms): from 11 s (108 k-points, light settings) to 22 s (108 k-points, spin-polarised, light settings) on 4 vCPUs (AMD EPYC), summing to 81 s.", "Our DFT code, r²SCAN single point, 6 runs (spin-polarised): from 10 s to 21 s (both of those: 18 atoms, 256 k-points) on 16 vCPUs (AMD EPYC), summing to 88 s.", "Our DFT code, r²SCAN relaxation (18 atoms, 256 k-points, spin-polarised, 5 steps): 21 s on 16 vCPUs (AMD EPYC).", "Our DFT code, r²SCAN single point with band energies, 4 runs (18 atoms, spin-polarised): from 13 s (75 k-points, bands at 13 k-points) to 37 s (256 k-points, bands at 88 k-points) on 16 vCPUs (AMD EPYC), summing to 1.7 min.", "Our DFT code, r²SCAN+SOC single point with band energies, 2 runs (18 atoms, 75 k-points): 93 s (bands at 13 k-points) and 5.3 min (with a search for the band edges over many further k-points) on 16 vCPUs (AMD EPYC).", "Together these used 2.9 vCPU-hours."]}}